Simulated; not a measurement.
{"subject": "A step of wet etching: the Si–H bond of Si(SiH₃)₂F–H, attacked in water by H₂O₂ with HF, as an oxidant, with 3 further water molecules", "context": "The cluster is a free molecule that stands for one site of silicon, with no lattice to hold it. The etchant is met in mixtures of HF and H₂O₂. Clusters and etchants are crossed systematically, so this needn't be a workable etch, and one step's rate isn't a film's etch rate.", "cluster_smiles": "F[Si:1]([SiH3])([SiH3])[H:2]", "etchant_smiles": "[OH:3][OH:4].F", "numbered_atoms": "1 is the centre, 2 leaves it, and 3 or an atom like it attacks, and parts from 4. Protons on N, O, S and halogens are free to move, so the names are of the starting forms.", "total_charge": 0, "method": {"search": "A learned potential (OrbMol-v2), with a correction for the solvent that we fitted to DFT, searched at random for the complexes, intermediates and saddles, with protons passing directly or by way of the other molecules. It kept only paths on which the named etchant breaks the named bond, though a water may bind the centre too, and which leave the cluster's other bonds whole. So an attack by another of the molecules, on another bond or on a capping group may be faster. Most of that search ran on a quicker network that we taught to copy the potential, which then refined the lowest. All structures are closed shells, so no path by way of radicals, or of the solid's own electrons and holes, was searched.", "structures_and_vibrations": "B3LYP-D4 in PySCF, in a C-PCM continuum of water with SMD's radii (but at least 2 Å for metals), then converged the lowest candidates, followed each saddle downhill to both its ends by relaxations in short steps, and gave the vibrations, by differences of its forces. Its basis is def2-SVP on H to F, and def2-TZVP on heavier atoms without the main groups' f functions, with diffuse functions on N, chalcogens and halogens. Every structure, vibration and energy here is from DFT or beyond. ", "energies": "Final energies are single points by PySCF, in the def2-TZVPD basis with density fitting, in SMD's continuum of water at 25 °C, with SMD18's radii for Br and I and at least 2 Å for each metal. Elements past Kr have def2's scalar-relativistic core potentials, and there is no other relativity, no spin–orbit coupling and no counterpoise correction. The second continuum is C-PCM, with 1.2 times the van der Waals radii (1.32 Å for H, and at least 2.4 Å for metals) and no surface tensions. The values in a vacuum are on the same structures. There most ions with two or more negative charges don't bind their last electrons, which only the basis holds in. CCSD(T) is a composite estimate of its basis limit in a vacuum, with ωB97M-V's solvation energy added: Hartree–Fock in quadruple zeta, MP2's correlation extrapolated from triple and quadruple zeta (both by PySCF), and Psi4's DLPNO-CCSD(T) less its local MP2 in triple zeta, with its normal cut-offs, but for a tight one on pairs and looser ones on triples. The bases are jun-cc-pV(n+d)Z for H, B to F and Al to Cl, cc-pwCVnZ for the d block, and aug-cc-pwCVnZ less its highest diffuse shell for the heavier p block, with core potentials from Cu on. The d block's outer cores and the heavier p block's d shells are correlated, and other cores are frozen. On 14 small reactions of ours, the local approximation was 0.014 eV (0.6% of their mean size) from canonical CCSD(T) on average, and at most 0.04 eV (3%), and bound every complex a little too weakly.", "charges_and_bond_orders": "Charges, Wiberg's bond orders (both in intrinsic atomic orbitals) and frontier levels are ωB97M-V's in SMD. Atoms are numbered by their lines in that point's own structure, and angles are in degrees.", "free_energies": "A free energy adds to each method's energy the zero-point and thermal terms of a rigid rotor and harmonic oscillator, with Grimme's free-rotor entropy for soft modes, at 1 mol/L. Each state is the lowest arrangement that was found for it, with no symmetry number or entropy of conformers, so values are for one bond. Changes of conformer and of hydrogen bonds, the moves of protons away from an intermediate's centre or within the reactants' and products' complexes, and a metal's uptake of water are all taken to be fast.", "barriers_and_rates": "The barrier is the largest rise in free energy along the path, from the separate reactants, their complex, or any intermediate that is reached before that rise's top. B3LYP-D4, with estimated thermal terms, judges which minima off the path are so reached. But where such a minimum seemed deep enough to raise the barrier, and its way in lay within about 30 kJ/mol of that top, ωB97M-V at 25 °C settles it for all methods. Every method's barrier is along the path that is lowest by ωB97M-V, which needn't be its own lowest. Rates are Eyring's, with no tunnelling or recrossing. The continuum is that of pure water at 25 °C at every temperature, which is a rough stand-in for a hot or concentrated bath, and its own entropy is counted in the energy. Bringing molecules together costs a gas's entropy here, so a barrier from the separate reactants probably grows too fast with temperature, by roughly 15 kJ/mol in 100 K, and these rates give no reliable activation energy."}, "known_errors": "These calculations missed their check against measurements, in every method. On 31 measured rates of molecules in water, ωB97M-V's barriers are 13 kJ/mol (17%) off on average, which is over a hundredfold in rate. It orders 49 of 53 clearly different pairs of molecules' rates rightly, but its differences are about as far off as the measured ones are large. Against 19 etch rates of Si, Ge and their compounds, each taken as one site's barrier, it's 27 kJ/mol (30%) off, and orders only 16 of 21 clear pairs rightly, so it doesn't predict selectivities. Its 22 activation energies are 30 kJ/mol (51%) too low on average. No molecule tested an oxidation, fluoride's attack on Si, or any bond of Si or Ge but Si–O, and nothing tested HfO₂, ZrO₂, a low-k film or any III–V compound but AlN. For Si–Si and Si–H bonds, ωB97M-V's barriers are 4 kJ/mol (5%) off on average against five etch rates of silicon, in baths with no oxidant. In our oxidations by peroxides, ωB97M-V is on average 14 kJ/mol (about 12% of the barrier) above CCSD(T) at 100 highest saddles whose O–O is over 1.7 Å, by up to 49, but on average level with it at 292 shorter ones. So a barrier with a long O–O is probably too high, and its choice between two mechanisms with unlike O–O lengths is unreliable. The products' complex is the lowest oxidised form that was found, which may lie further steps beyond the last saddle. In our own tests, three new searches in place of the one, with an earlier and less thorough way of following them up, moved 102 barriers by 4 kJ/mol (6%) on average, 13 of them by over 10, and by at most 26. Converging and vibrating the structures again in a triple-zeta basis on every atom moved 21 smaller cases' barriers by 1.2 kJ/mol (1.4%) on average, and by at most 4. The forces leave out the grid's response. Adding it, on a finer grid, moved 34 structures' free energies by 0.3 kJ/mol on average (0.4% of a typical barrier), and by at most 3.", "separate_reactants": {"about": "The zero of every level is the cluster alone at 1 mol/L, and the etchant together with its waters at 1 mol/L, each in the continuum. That leaves out the coming together of HF and H₂O₂ from a dilute bath, whose free energy is +10 kJ/mol by ωB97M-V at 1 mol/L, from three waters round each.", "cluster": {"centre": "Si2", "centre's_charge": 0.74, "centre's_neighbours": [{"atoms": "Si2–H5", "group": "H, which leaves", "length_ang": 1.486, "bond_order": 0.92, "charge": -0.14}, {"atoms": "Si2–F1", "group": "F", "length_ang": 1.648, "bond_order": 0.59, "charge": -0.6, "hydrogen_bonds_accepted": 0, "angle_from_the_leaving_atom": 106}, {"atoms": "Si2–Si3", "group": "SiH₃", "length_ang": 2.352, "bond_order": 0.97, "charge": 0.37, "angle_from_the_leaving_atom": 111}, {"atoms": "Si2–Si4", "group": "SiH₃", "length_ang": 2.352, "bond_order": 0.97, "charge": 0.37, "angle_from_the_leaving_atom": 110}], "highest_filled_eV": -9.706, "lowest_empty_eV": 0.716}, "etchant_with_its_waters": {"molecules": "H₂O₂ + HF + 3 H₂O", "highest_filled_eV": -10.851}}, "mechanism": "oxidation in one step", "lowest_path_found": [{"point": "the reactants' complex", "molecules": "Si₃H₇F + H₂O₂ + HF + 3 H₂O", "free_energy_at_25_C_kJ_per_mol": {"ωB97M-V": 20.0, "PBE0-D3(BJ)": 23.0, "r²SCAN-D4": 22.4, "LC-ωPBE-D3(BJ)": 19.1, "CCSD(T)": 27.5, "ωB97M-V in C-PCM": 23.5}, "energy_without_thermal_terms_by_ωB97M-V_kJ_per_mol": -26.2, "centre": "Si2", "centre's_charge": 0.72, "centre's_neighbours": [{"atoms": "Si2–H5", "group": "H, which leaves", "length_ang": 1.481, "bond_order": 0.92, "charge": -0.15}, {"atoms": "Si2–F1", "group": "F", "length_ang": 1.665, "bond_order": 0.56, "charge": -0.62, "hydrogen_bonds_accepted": 0, "angle_from_the_leaving_atom": 102}, {"atoms": "Si2–Si3", "group": "SiH₃", "length_ang": 2.352, "bond_order": 0.97, "charge": 0.36, "angle_from_the_leaving_atom": 113}, {"atoms": "Si2–Si4", "group": "SiH₃", "length_ang": 2.35, "bond_order": 0.97, "charge": 0.38, "angle_from_the_leaving_atom": 113}]}, {"point": "saddle 1", "what": "Between the two ends of its descents, Si2–O7 forms, H5–O7 forms, Si2–H5 breaks, O6–O7 breaks, H18 moves from O9 to O6, H20 moves from O10 to F8, H21 moves from F8 to O9 and H24 moves from O7 to O10.", "unstable_mode_per_cm": "608i", "that_mode_mostly_changes": ["H5–O7", "O6–O7"], "free_energy_at_25_C_kJ_per_mol": {"ωB97M-V": 103.2, "PBE0-D3(BJ)": 90.9, "r²SCAN-D4": 62.1, "LC-ωPBE-D3(BJ)": 120.5, "CCSD(T)": 107.0, "ωB97M-V in C-PCM": 109.3}, "energy_without_thermal_terms_by_ωB97M-V_kJ_per_mol": 55.6, "centre": "Si2", "centre's_charge": 0.87, "centre's_neighbours": [{"atoms": "Si2–H5", "group": "H, which leaves", "length_ang": 1.556, "bond_order": 0.65, "charge": -0.09}, {"atoms": "Si2–F1", "group": "F", "length_ang": 1.718, "bond_order": 0.47, "charge": -0.65, "hydrogen_bonds_accepted": 0, "angle_from_the_leaving_atom": 91}, {"atoms": "Si2–Si3", "group": "SiH₃", "length_ang": 2.354, "bond_order": 0.94, "charge": 0.32, "angle_from_the_leaving_atom": 119}, {"atoms": "Si2–Si4", "group": "SiH₃", "length_ang": 2.354, "bond_order": 0.94, "charge": 0.33, "angle_from_the_leaving_atom": 120}, {"atoms": "Si2–O7", "group": "O(O)", "length_ang": 1.818, "bond_order": 0.51, "charge": -0.51, "hydrogen_bonds_accepted": 1, "angle_from_the_leaving_atom": 61}], "other_changing_bonds": [{"atoms": "H5–O7", "length_ang": 1.716, "bond_order": 0.2}, {"atoms": "O6–O7", "length_ang": 1.678, "bond_order": 0.68}, {"atoms": "O6–H18", "length_ang": 1.03, "bond_order": 0.64}, {"atoms": "F8–H20", "length_ang": 1.04, "bond_order": 0.52}, {"atoms": "O9–H18", "length_ang": 1.535, "bond_order": 0.19}, {"atoms": "O10–H20", "length_ang": 1.361, "bond_order": 0.3}]}, {"point": "the products' complex", "molecules": "Si₃H₇OF + HF + 4 H₂O", "free_energy_at_25_C_kJ_per_mol": {"ωB97M-V": -423.8, "PBE0-D3(BJ)": -424.8, "r²SCAN-D4": -425.9, "LC-ωPBE-D3(BJ)": -427.8, "CCSD(T)": -432.3, "ωB97M-V in C-PCM": -423.3}, "energy_without_thermal_terms_by_ωB97M-V_kJ_per_mol": -472.0, "centre": "Si2", "centre's_charge": 1.09, "centre's_neighbours": [{"atoms": "Si2–H5", "group": "H(O), which leaves", "length_ang": 2.321, "bond_order": 0, "charge": 0.39}, {"atoms": "Si2–F1", "group": "F", "length_ang": 1.655, "bond_order": 0.57, "charge": -0.58, "hydrogen_bonds_accepted": 1}, {"atoms": "Si2–Si3", "group": "SiH₃", "length_ang": 2.352, "bond_order": 0.95, "charge": 0.36}, {"atoms": "Si2–Si4", "group": "SiH₃", "length_ang": 2.357, "bond_order": 0.94, "charge": 0.34}, {"atoms": "Si2–O6", "group": "OH", "length_ang": 1.64, "bond_order": 0.81, "charge": -0.89, "hydrogen_bonds_accepted": 1}], "imaginary_modes_counted_as_real_per_cm": ["7i"]}], "barrier": {"at_25_C_kJ_per_mol": {"ωB97M-V": 103.2, "PBE0-D3(BJ)": 90.9, "r²SCAN-D4": 62.1, "LC-ωPBE-D3(BJ)": 120.5, "CCSD(T)": 107.0, "ωB97M-V in C-PCM": 109.3}, "range_over_the_methods_kJ_per_mol": 58.4, "that_range_as_percent_of_ωB97M-V's_barrier": 57, "by_ωB97M-V_it_runs": "from the separate reactants to saddle 1", "its_parts_by_ωB97M-V_kJ_per_mol": {"energy_in_a_vacuum": 72.8, "the_continuum": -17.2, "zero_point_energy": -1.3, "thermal_enthalpy": 1.6, "minus_T_times_entropy": 47.2}, "the_same_rise_by_the_structures'_B3LYP-D4_kJ_per_mol": 89.4}, "rates": [{"celsius": 25, "barrier_by_ωB97M-V_kJ_per_mol": 103.2, "log10_of_the_rate_per_second_with_1_mol_per_L_of_etchant_with_its_parts_together": {"ωB97M-V": -5.3, "PBE0-D3(BJ)": -3.1, "r²SCAN-D4": 1.9, "LC-ωPBE-D3(BJ)": -8.3, "CCSD(T)": -6.0, "ωB97M-V in C-PCM": -6.4}}, {"celsius": 80, "barrier_by_ωB97M-V_kJ_per_mol": 112.6, "log10_of_the_rate_per_second_with_1_mol_per_L_of_etchant_with_its_parts_together": {"ωB97M-V": -3.8, "PBE0-D3(BJ)": -2.0, "r²SCAN-D4": 2.3, "LC-ωPBE-D3(BJ)": -6.3, "CCSD(T)": -4.4, "ωB97M-V in C-PCM": -4.7}}], "another_path": {"mechanism": "oxidation in several steps", "points": ["the reactants' complex", {"point": "saddle 2", "what": "Between the two ends of its descents, Si2–O6 forms and H19 moves from O6 to O9.", "unstable_mode_per_cm": "546i", "that_mode_mostly_changes": ["O6–H19", "O9–H19"], "free_energy_at_25_C_kJ_per_mol": {"ωB97M-V": 46.6, "PBE0-D3(BJ)": 47.6, "r²SCAN-D4": 39.2, "LC-ωPBE-D3(BJ)": 47.0, "CCSD(T)": 57.3, "ωB97M-V in C-PCM": 53.6}, "energy_without_thermal_terms_by_ωB97M-V_kJ_per_mol": 1.0, "centre": "Si2", "centre's_charge": 0.72, "centre's_neighbours": [{"atoms": "Si2–H5", "group": "H, which leaves", "length_ang": 1.479, "bond_order": 0.92, "charge": -0.15}, {"atoms": "Si2–F1", "group": "F", "length_ang": 1.693, "bond_order": 0.51, "charge": -0.64, "hydrogen_bonds_accepted": 0, "angle_from_the_leaving_atom": 99}, {"atoms": "Si2–Si3", "group": "SiH₃", "length_ang": 2.354, "bond_order": 0.96, "charge": 0.36, "angle_from_the_leaving_atom": 118}, {"atoms": "Si2–Si4", "group": "SiH₃", "length_ang": 2.352, "bond_order": 0.97, "charge": 0.37, "angle_from_the_leaving_atom": 118}, {"atoms": "Si2–O6", "group": "O(O)", "length_ang": 2.368, "bond_order": 0.18, "charge": -0.4, "hydrogen_bonds_accepted": 2, "angle_from_the_leaving_atom": 77}], "other_changing_bonds": [{"atoms": "O6–H19", "length_ang": 1.247, "bond_order": 0.39}, {"atoms": "O9–H19", "length_ang": 1.178, "bond_order": 0.45}]}, {"point": "intermediate 1", "what": "an adduct", "molecules": "Si₃H₈O₂F⁻ + HF + H₃O⁺ + 2 H₂O", "free_energy_at_25_C_kJ_per_mol": {"ωB97M-V": 42.8, "PBE0-D3(BJ)": 40.9, "r²SCAN-D4": 35.2, "LC-ωPBE-D3(BJ)": 39.5, "CCSD(T)": 57.8, "ωB97M-V in C-PCM": 52.2}, "energy_without_thermal_terms_by_ωB97M-V_kJ_per_mol": -4.2, "centre": "Si2", "centre's_charge": 0.75, "centre's_neighbours": [{"atoms": "Si2–H5", "group": "H, which leaves", "length_ang": 1.49, "bond_order": 0.89, "charge": -0.17}, {"atoms": "Si2–F1", "group": "F", "length_ang": 1.756, "bond_order": 0.43, "charge": -0.67, "hydrogen_bonds_accepted": 0, "angle_from_the_leaving_atom": 93}, {"atoms": "Si2–Si3", "group": "SiH₃", "length_ang": 2.357, "bond_order": 0.95, "charge": 0.33, "angle_from_the_leaving_atom": 119}, {"atoms": "Si2–Si4", "group": "SiH₃", "length_ang": 2.354, "bond_order": 0.95, "charge": 0.35, "angle_from_the_leaving_atom": 121}, {"atoms": "Si2–O7", "group": "O(O)", "length_ang": 1.965, "bond_order": 0.38, "charge": -0.48, "hydrogen_bonds_accepted": 1, "angle_from_the_leaving_atom": 81}], "imaginary_modes_counted_as_real_per_cm": ["6i"]}, {"point": "saddle 3", "what": "Between the two ends of its descents, H5–O7 forms, Si2–H5 breaks and O6–O7 breaks.", "unstable_mode_per_cm": "606i", "that_mode_mostly_changes": ["H5–O7", "O6–O7"], "free_energy_at_25_C_kJ_per_mol": {"ωB97M-V": 104.7, "PBE0-D3(BJ)": 92.6, "r²SCAN-D4": 63.7, "LC-ωPBE-D3(BJ)": 122.1, "CCSD(T)": 108.6, "ωB97M-V in C-PCM": 110.6}, "energy_without_thermal_terms_by_ωB97M-V_kJ_per_mol": 55.9, "centre": "Si2", "centre's_charge": 0.87, "centre's_neighbours": [{"atoms": "Si2–H5", "group": "H, which leaves", "length_ang": 1.556, "bond_order": 0.65, "charge": -0.09}, {"atoms": "Si2–F1", "group": "F", "length_ang": 1.718, "bond_order": 0.47, "charge": -0.65, "hydrogen_bonds_accepted": 0, "angle_from_the_leaving_atom": 91}, {"atoms": "Si2–Si3", "group": "SiH₃", "length_ang": 2.354, "bond_order": 0.94, "charge": 0.32, "angle_from_the_leaving_atom": 119}, {"atoms": "Si2–Si4", "group": "SiH₃", "length_ang": 2.354, "bond_order": 0.94, "charge": 0.33, "angle_from_the_leaving_atom": 121}, {"atoms": "Si2–O7", "group": "O(O)", "length_ang": 1.816, "bond_order": 0.51, "charge": -0.51, "hydrogen_bonds_accepted": 1, "angle_from_the_leaving_atom": 61}], "other_changing_bonds": [{"atoms": "H5–O7", "length_ang": 1.718, "bond_order": 0.2}, {"atoms": "O6–O7", "length_ang": 1.677, "bond_order": 0.68}]}, "the products' complex"], "barrier_at_25_C_kJ_per_mol": {"ωB97M-V": 104.7, "PBE0-D3(BJ)": 92.6, "r²SCAN-D4": 63.7, "LC-ωPBE-D3(BJ)": 122.1, "CCSD(T)": 108.6, "ωB97M-V in C-PCM": 110.6}}, "net_reaction": {"about": "That bond's reaction with the neutral reagent, between separate molecules in the continuum with no explicit water, each at 1 mol/L but for water, which is pure. The path's own products may differ from these, as by taking up water. Against eight measured equilibria, ωB97M-V's net reactions are 28 kJ/mol (109%) too favourable for the four in which HF replaces a borate's OH, and 6 (47%) off on average for the rest.", "smiles": "F[SiH]([SiH3])[SiH3] + OO >> O + O[Si](F)([SiH3])[SiH3]", "free_energy_at_25_C_kJ_per_mol": {"ωB97M-V": -432.6, "PBE0-D3(BJ)": -425.4, "r²SCAN-D4": -428.9, "LC-ωPBE-D3(BJ)": -432.9, "CCSD(T)": -443.4, "ωB97M-V in C-PCM": -430.2}, "energy_without_thermal_terms_by_ωB97M-V_kJ_per_mol": -450.7}, "starts_in_the_search": 8514, "series": ["Si–H, with F or SiH₃ on the centre, in which what changes is the number of SiH₃ groups on the centre", "MF–H with two M′H₃ groups, in which what changes is the elements M and M′", "Si(SiH₃)₂F–H with each etchant"], "structures_ang": {"the separate cluster": ["F -0.343 1.756 -1.430", "Si 0.253 0.349 -0.811", "Si -1.535 -1.158 -0.560", "Si 1.355 0.847 1.206", "H 1.220 -0.153 -1.822", "H -0.989 -2.445 -0.057", "H -2.519 -0.628 0.420", "H -2.216 -1.387 -1.861", "H 1.949 -0.410 1.734", "H 0.391 1.387 2.200", "H 2.435 1.843 0.982"], "the reactants' complex": ["F -0.782 -3.914 0.409", "Si -0.909 -2.352 -0.155", "Si 1.143 -1.347 0.403", "Si -1.358 -2.544 -2.454", "H -2.052 -1.823 0.625", "O -1.325 0.108 -1.050", "O -2.384 0.839 -0.412", "F 0.287 2.105 -1.667", "O -1.159 1.456 1.953", "O 0.809 2.737 0.550", "O 3.265 1.830 1.207", "H 1.671 -0.545 -0.729", "H 2.141 -2.401 0.734", "H 0.995 -0.464 1.588", "H -1.202 -3.960 -2.889", "H -0.409 -1.717 -3.242", "H -2.746 -2.117 -2.767", "H -0.707 0.821 -1.362", "H -2.008 1.029 0.486", "H 0.548 2.401 -0.657", "H -1.671 1.987 2.584", "H -0.844 0.688 2.458", "H 0.144 2.288 1.130", "H 1.702 2.381 0.811", "H 3.627 1.295 0.482", "H 3.226 1.219 1.961"], "saddle 1": ["F -0.300 2.567 2.830", "Si 0.027 1.573 1.468", "Si 1.374 0.008 2.599", "Si 1.078 3.230 0.167", "H -1.489 1.275 1.284", "O 0.619 -0.119 -0.969", "O -0.515 0.515 0.093", "F -2.798 -1.756 -2.194", "O -0.782 -0.161 -3.117", "O -1.946 -1.820 0.049", "O 0.682 -2.671 -0.229", "H 2.233 -0.768 1.664", "H 2.263 0.670 3.593", "H 0.526 -0.971 3.337", "H 1.872 4.166 1.009", "H 1.991 2.649 -0.853", "H 0.058 4.039 -0.560", "H 0.070 -0.108 -1.841", "H 1.252 -2.858 0.535", "H -2.447 -1.805 -1.216", "H -1.573 -0.699 -2.891", "H 0.676 -1.086 -0.689", "H -1.136 -2.376 0.025", "H -1.573 -0.915 0.186", "H -1.125 0.715 -3.356", "H 0.963 -3.291 -0.922"], "the products' complex": ["F -0.653 1.707 0.160", "Si -0.296 0.940 -1.263", "Si -2.346 0.636 -2.374", "Si 1.350 2.275 -2.294", "H 1.224 -0.660 -0.544", "O 0.280 -0.549 -0.890", "O -0.127 -1.723 2.781", "F 2.216 -1.867 2.490", "O -1.158 -2.495 0.426", "O 2.701 -0.872 0.044", "O -0.736 0.898 2.897", "H -3.229 -0.237 -1.557", "H -2.103 -0.005 -3.692", "H -3.009 1.948 -2.585", "H 1.690 1.699 -3.620", "H 2.572 2.306 -1.447", "H 0.845 3.660 -2.479", "H -0.696 -1.823 -0.128", "H -0.375 -0.761 2.851", "H 1.145 -1.801 2.627", "H -2.102 -2.293 0.331", "H -0.561 -2.046 1.941", "H 3.159 -0.022 0.138", "H 2.591 -1.213 0.964", "H -0.756 1.226 1.979", "H -1.625 1.072 3.244"], "saddle 2": ["F -0.645 2.885 -2.866", "Si -0.564 1.562 -1.812", "Si -0.984 2.711 0.199", "Si 1.642 0.867 -2.237", "H -1.661 0.748 -2.379", "O -0.591 -0.339 -0.401", "O -0.268 -1.485 -1.225", "F -2.660 -0.937 0.688", "O 0.810 -0.495 1.568", "O -1.236 -1.173 3.085", "O 1.767 -2.668 0.275", "H -2.160 3.608 0.029", "H -1.237 1.822 1.361", "H 0.193 3.565 0.518", "H 1.725 -0.041 -3.412", "H 2.270 0.196 -1.072", "H 2.455 2.074 -2.558", "H -1.805 -0.670 0.187", "H 0.161 -0.366 0.593", "H -1.897 -1.097 2.366", "H 0.124 -0.752 2.260", "H 1.329 -1.312 1.360", "H 0.444 -1.954 -0.721", "H -1.503 -0.515 3.747", "H 2.646 -2.655 -0.139", "H 1.644 -3.579 0.587"], "intermediate 1": ["F 0.168 3.447 -0.409", "Si 0.554 1.803 0.071", "Si -1.689 1.126 -0.185", "Si 1.321 2.542 2.171", "H 1.506 1.607 -1.058", "O 0.434 -0.566 1.612", "O 1.137 -0.032 0.468", "F -0.360 -3.703 -0.741", "O -0.015 -0.361 -3.378", "O 1.098 -1.635 -1.406", "O -1.162 -2.723 1.273", "H -2.516 1.568 0.975", "H -1.881 -0.342 -0.326", "H -2.288 1.765 -1.393", "H 2.068 1.522 2.959", "H 2.226 3.716 2.005", "H 0.184 3.006 3.017", "H -0.594 -1.916 1.393", "H -0.751 -3.297 0.149", "H 0.554 -2.443 -1.195", "H -0.984 -0.426 -3.371", "H 1.154 -0.744 2.243", "H 0.644 -1.150 -2.177", "H 1.090 -0.965 -0.552", "H 0.170 0.590 -3.304", "H -2.068 -2.390 1.157"], "saddle 3": ["F 1.578 3.496 0.466", "Si 0.785 1.972 0.504", "Si -1.098 2.613 -0.754", "Si 0.582 1.863 2.846", "H 1.987 1.299 -0.219", "O -0.603 -0.707 0.639", "O 0.733 0.189 0.165", "F 1.673 -3.332 -1.304", "O -1.796 -1.161 -1.691", "O 0.936 -1.219 -2.174", "O 0.643 -2.878 1.185", "H -2.252 1.699 -0.532", "H -0.787 2.583 -2.212", "H -1.540 3.994 -0.419", "H -0.392 0.831 3.291", "H 1.898 1.530 3.464", "H 0.148 3.172 3.408", "H -1.083 -0.873 -0.232", "H 1.037 -3.166 0.331", "H 1.360 -2.427 -1.709", "H -2.357 -1.953 -1.716", "H -0.138 -1.594 0.882", "H -0.039 -1.282 -2.282", "H 1.020 -0.610 -1.399", "H -2.359 -0.433 -2.001", "H 0.064 -3.605 1.463"]}, "run_times": ["search by a learned potential (OrbMol-v2) plus a model of solvation (26 atoms): 672 s on 32 vCPUs (Intel Xeon).", "convergence of saddles, with the descents to their ends, by B3LYP-D4 in C-PCM water, in PySCF, 3 runs (26 atoms): 506 to 1,326 s each on 8 vCPUs (AMD EPYC).", "relaxation of the lowest candidates by B3LYP-D4 in C-PCM water, in PySCF, 4 runs (26 atoms): 53 to 555 s each on 8 vCPUs (AMD EPYC).", "vibrations by B3LYP-D4 in C-PCM water, in PySCF, 6 runs (26 atoms): 616 to 1,696 s each on 16 vCPUs (AMD EPYC, Intel Xeon).", "def2-TZVPD single points in PySCF, in four functionals in SMD water, and in ωB97M-V also in C-PCM and a vacuum, 12 runs (3 to 26 atoms): 18 to 1,145 s each on 4 vCPUs (AMD EPYC, Intel Xeon).", "search by a learned potential (OrbMol-v2) plus a model of solvation, 3 runs (11 to 15 atoms): 21 to 381 s each on 16 vCPUs (AMD EPYC, Intel Xeon).", "relaxation of the lowest candidates by B3LYP-D4 in C-PCM water, in PySCF, 5 runs (3 to 15 atoms): 17 to 141 s each on 4 vCPUs (AMD EPYC).", "vibrations by B3LYP-D4 in C-PCM water, in PySCF, 5 runs (3 to 15 atoms): 7 to 336 s each on 4 vCPUs (AMD EPYC).", "search by a learned potential (OrbMol-v2) plus a model of solvation, 2 runs (3 to 4 atoms): 10 to 60 s each on 4 vCPUs (AMD EPYC)."]}